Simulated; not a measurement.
{"formula": "Na2HgI4", "space_group": "Fd-3m", "property": "refractive index and optical absorption", "method": {"name": "r²SCAN+rVV10 by independent particles, moved to HSE06's gap, without excitons, local fields, phonons or spin–orbit coupling", "program": "dft", "known_error": "In our tests on 54 crystals with direct gaps over 1.2 eV, it missed the refractive index measured below the gap by 3% on average, while Abbe numbers were about a quarter too high, and absorption near the edge was often only half the measured."}, "notes": ["The onsets share the error of HSE06's gap. In our tests on 150 semiconductors to which it gave 1 to 4 eV, HSE06 missed the measured gap by 0.3 eV on average, and was up to about 1 eV too narrow in ionic ones.", "The remaining notes are on the crystal's structure and ground state.", "The gap of a halide in r²SCAN+rVV10 is typically 25 to 35% too narrow, by our tests.", "With spin–orbit coupling a gap in r²SCAN+rVV10 is usually too narrow, so it needn't be nearer the real one than the gap without."], "caution": "Some of these results are doubtful; see the notes after them.", "structure": {"origin_choice": 2, "cell": {"a": 12.772}, "sites": [["Na", "16c", 0, 0, 0], ["Hg", "8b", 0.375, 0.375, 0.375], ["I", "32e", 0.2472, 0.2472, 0.2472]], "relaxed_in": "r²SCAN+rVV10", "starting_structure": "a calculated one from the Alexandria database"}, "values": {"refractive_index_at_long_wavelengths": 2.06, "electronic_permittivity": 4.24, "refractive_index_at_589_nm": 2.24, "abbe_number": null, "onset_of_direct_absorption_at_1_per_μm_eV": 2.27, "onset_above_band_gap_eV": 0.03, "onset_of_direct_absorption_at_10_per_μm_eV": 3.11, "direct_absorption_at_589_nm_per_μm": 0, "efficiency_of_an_ideal_solar_cell_0.5_μm_thick_by_direct_absorption_percent": 16.4}, "ground_state": {"method": "r²SCAN+rVV10", "program": "dft", "energy_above_hull_meV_per_atom": 31, "magnetic_order": "none"}, "notes_on_the_results": {"notes": ["Every transition is moved up by 0.57 eV, which makes the least direct gap 2.24 eV, as in HSE06. That is also its band gap.", "The transition across r²SCAN+rVV10's least direct gap, at Γ, is allowed: its Kane energy 2|p|²/m is 3.53 eV, as a mean over polarisations. That is summed over the 3 transitions within about 0.03 eV of the lowest.", "Up to 9 eV, the mean ε₂, smoothed by 0.1 eV, has peaks of 3.6 at 4.1 eV, 1.6 at 5.3 eV and 7.8 at 7.4 eV.", "The index rises by 0.1427 from 656 to 486 nm, for an Abbe number of 8.7, which doesn't count, since the crystal absorbs at or near those wavelengths.", "Sunlight (AM1.5G) offers 9.9 mA/cm² above the band gap of 2.24 eV, of which a film 500 nm thick on a mirror, with no reflection at its front, absorbs 9.2. With only the radiative loss of a perfect absorber with that gap, a film's efficiency would be 16.4%.", "Spin–orbit coupling, which is left out, narrows the least direct gap by 0.33 eV, and may move the onsets by as much. The absorption at 589 nm could then be much stronger. A solar cell's efficiency could be far from this one."]}, "run_times": {"this_property": ["HSE06 single point with band energies (14 atoms, 16 k-points, bands at 2 k-points): 35 s on 16 vCPUs (Intel Xeon).", "r²SCAN+rVV10 single point with independent-particle optics (14 atoms, 3×3×3 k-mesh, 194 bands, k·p interpolation between the k-points): 90 s on 4 vCPUs (Intel Xeon).", "r²SCAN+rVV10 single point with independent-particle optics (14 atoms, 3×3×3 k-mesh, 1 k-point for the optics, 30 empty bands): 36 s on 4 vCPUs (Intel Xeon).", "Together these used 18 vCPU-minutes."]}}